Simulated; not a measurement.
{"formula": "Ca3In4Sn", "space_group": "Cmcm", "property": "relaxed structure and formation energy", "method": {"name": "r²SCAN", "program": "dft", "known_error": "On alloys and other crystals with few anions or none in our tests, it missed measured formation enthalpies by 0.05 eV per atom and volumes by 1.5% on average. Its competing phases and elements may have used any of our builds. Put on one zero, their energies agreed within 0.13 meV per atom in nine of ten, but about one magnetic run in fifty ended in another state."}, "notes": ["A learned potential took the relaxation's first steps, and DFT finished it. No distortion of lower symmetry was looked for, except any that an order of spins or orbitals brings, so the crystal may be unstable against one.", "The values with spin–orbit coupling rest on a further run, with no atom moved. All the others leave it out.", "The hull is built from a list of measured and predicted phases of these elements, in the same method. Most of those were relaxed by a learned potential and then loosely by DFT, which in a few left the potential's cell as it was.", "The states at the Fermi level are averaged over about 0.1 eV.", "A label such as Ca1 counts that element's sites, in the structure's order.", "The formation energy is relative to fcc Ca, tetragonal In and grey Sn.", "Our list of phases has no other structure of this formula, so none was compared.", "r²SCAN puts grey tin, the reference for Sn, about 0.1 eV per atom too far below white tin, the metal (against the real difference in Mehl et al., arXiv:2010.07168). So a metal's formation energy can be about 0.1 eV too high for each Sn atom, as our fit to measured intermetallics also finds, with a wide scatter. That changes its energy above the hull only where elemental Sn is a competing phase."], "structure": {"cell": {"a": 4.961, "b": 11.413, "c": 15.96}, "sites": [["Ca", "4c", 0, 0.1435, 0.25], ["Ca", "8f", 0, 0.4103, 0.1107], ["In", "8f", 0, 0.1155, 0.0366], ["In", "8f", 0, 0.2931, 0.6028], ["Sn", "4c", 0, 0.8558, 0.25]], "relaxed_in": "r²SCAN", "before_relaxation": {"source": "a calculated one, made by putting other elements into a structure from the Materials Project or the Crystallography Open Database and relaxing it with the learned potential PET-OMat", "space_group": "Cmcm", "cell": {"a": 4.989, "b": 11.56, "c": 16}, "sites": [["Ca", "4c", 0, 0.1518, 0.25], ["Ca", "8f", 0, 0.4151, 0.1111], ["In", "8f", 0, 0.1151, 0.0383], ["In", "8f", 0, 0.2889, 0.605], ["Sn", "4c", 0, 0.8689, 0.25]]}}, "values": {"formation_energy_eV_per_atom": -0.585, "energy_above_hull_meV_per_atom": 48, "cohesive_energy_eV_per_atom": 2.97, "band_gap_eV": 0.0, "states_at_fermi_level_per_eV_per_atom": 0.36, "unenhanced_sommerfeld_coefficient_mJ_per_K2_per_mol_of_atoms": 0.85, "density_g_per_cm3": 5.13, "volume_Å3_per_atom": 28.24, "magnetic_order": "none", "formation_energy_with_spin_orbit_eV_per_atom": -0.589, "band_gap_with_spin_orbit_eV": 0.0, "states_at_fermi_level_with_spin_orbit_per_eV_per_atom": 0.37, "dimensions_of_bonding": 3, "is_polar": false, "nearest_neighbours_Å": {"In–In": 2.88, "In–Sn": 2.9, "Ca–Sn": 3.28, "Ca–In": 3.39}, "neighbours": {"Ca1": "3 Sn (1 at 3.28 and 2 at 3.47 Å), 6 In (2 at 3.42 and 4 at 3.49 Å) and 2 Ca at 3.77 Å", "Ca2": "9 In at 3.39 to 3.66 Å, 2 Sn at 3.39 Å and 1 Ca at 3.77 Å", "In1": "4 In (1 at 2.88, 2 at 2.89 and 1 at 3.01 Å) and 6 Ca at 3.42 to 3.61 Å", "In2": "3 In (2 at 2.89 and 1 at 3.01 Å), 1 Sn at 2.90 Å and 6 Ca at 3.39 to 3.66 Å", "Sn": "2 In at 2.90 Å (108° apart) and 7 Ca (1 at 3.28, 4 at 3.39 and 2 at 3.47 Å)"}, "lowest_mixture_of_other_formulas": [{"formula": "CaIn2", "space_group": "P6_3/mmc", "share_of_atoms": 0.75, "formation_energy_eV_per_atom": -0.594, "structure_is_from": "the Materials Project"}, {"formula": "CaSn", "space_group": "Cmcm", "share_of_atoms": 0.25, "formation_energy_eV_per_atom": -0.75, "structure_is_from": "the Materials Project"}], "energy_above_that_mixture_meV_per_atom": 48}, "notes_on_the_results": {"notes": ["No moments survive from a start with parallel spins."]}, "run_times": {"relaxation_and_ground_state": ["The learned potential PET-MAD, first guess at the structure, which DFT may not use (16 atoms): 17 s on 4 vCPUs (Intel Xeon).", "r²SCAN single point, 2 runs (16 atoms): 19 s (96 k-points, light settings) and 46 s (24 k-points, spin-polarised) on 4 vCPUs.", "r²SCAN single point, 2 runs (16 atoms): 13 s (96 k-points, spin-polarised, light settings) and 15 s (240 k-points) on 16 vCPUs (AMD EPYC).", "r²SCAN relaxation (16 atoms, 96 k-points, 7 steps): 24 s on 16 vCPUs (AMD EPYC).", "r²SCAN single point with band energies (16 atoms, 120 k-points, bands at 112 k-points): 26 s on 16 vCPUs (AMD EPYC).", "r²SCAN single point with density of states (16 atoms, 54 k-points, 432-point k-mesh for the density of states): 20 s on 16 vCPUs (AMD EPYC).", "r²SCAN+SOC single point with density of states (16 atoms, 54 k-points, 432-point k-mesh for the density of states): 65 s on 16 vCPUs (AMD EPYC).", "Together these used 49 vCPU-minutes."]}}